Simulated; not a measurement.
{"formula": "CaMgAg6", "space_group": "Pmm2", "property": "electric field gradients and quadrupole couplings", "method": {"name": "r²SCAN", "program": "dft", "known_error": "In our tests on 74 crystals, 83 quadrupole couplings of various elements lay typically 10% from the measured ones, and within 25% four times in five, though small ones can be far off."}, "notes": ["The gradients are for atoms at rest. Vzz is the tensor's principal value of largest size. A coupling is the size of eQVzz/h, for the isotope's tabulated quadrupole moment Q (Stone, IAEA, INDC(NDS)-0833, 2021). A site's number counts its element's sites in the structure's order."], "caution": "Some of these results are doubtful; see the notes after them.", "values": {"sites": {"Ca": {"Vzz_1e21_V_per_m2": 0.61, "asymmetry": 0.49, "isotope": "43Ca", "quadrupole_coupling_size_MHz": 0.605, "highest_NQR_line_MHz": 0.126}, "Mg": {"Vzz_1e21_V_per_m2": 0.24, "asymmetry": 0.01, "Vzz_axis": "along c", "isotope": "25Mg", "quadrupole_coupling_size_MHz": 1.14, "highest_NQR_line_MHz": 0.343}, "Ag1": {"Vzz_1e21_V_per_m2": 9.41, "asymmetry": 0.03}, "Ag2": {"Vzz_1e21_V_per_m2": -1.36, "asymmetry": 0.58}, "Ag3": {"Vzz_1e21_V_per_m2": 3.68, "asymmetry": 0.49}, "Ag4": {"Vzz_1e21_V_per_m2": -3.39, "asymmetry": 0.13}}}, "structure": {"cell": {"a": 4.84, "b": 6.031, "c": 5.183}, "sites": [["Ca", "1a", 0, 0, 0], ["Mg", "1d", 0.5, 0.5, 0.3154], ["Ag", "1b", 0, 0.5, 0.9939], ["Ag", "1c", 0.5, 0, 0.3705], ["Ag", "2g", 0, 0.265, 0.4957], ["Ag", "2h", 0.5, 0.2658, 0.8231]], "relaxed_in": "r²SCAN", "starting_structure": "a calculated one from the Alexandria database"}, "ground_state": {"method": "r²SCAN", "program": "dft", "energy_above_hull_meV_per_atom": 39, "magnetic_order": "none"}, "notes_on_the_results": {"notes": ["At Mg, a coarser mesh of k-points changes the gradient by 8%.", "At Ca, Ag1, Ag2, Ag3 and Ag4, a coarser mesh of k-points may change the gradient by up to a quarter, or by 0.04 × 10²¹ V/m² where it is small."]}, "run_times": {"this_property": ["r²SCAN single point with electric field gradients, 2 runs (8 atoms): 23 s (1,260 k-points) and 43 s (2,640 k-points) on 16 vCPUs (AMD EPYC)."]}}